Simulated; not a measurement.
{"fragment": "Ni(iPr-amd)2", "formula": "NiC16H34N4", "abbreviations": {"iPr-amd": "N,N'-diisopropylacetamidinate, C8H17N2"}, "face": "NiSi(010)", "about": "Part of a network of reactions for the thermal atomic layer deposition of NiSi on itself. The slab was cut from the crystal at rev-vdW-DF2's lattice (a = 5.156, b = 3.364, c = 5.600 Å), and is 6.7 Å thick, with its lowest 40% of atoms held and Ni and Si outermost. In rev-vdW-DF2 its surface energy is 16% above that of the lowest face that was tried, (111), at chemical potentials midway between those of the film's equilibria with its two neighbouring solids. In rev-vdW-DF2's tests of this slab with Cl, CO and an adatom, a finer k-mesh than the energies' moved an energy of adsorption by up to 0.01 eV (0.9%), a wider cell (where the site was the same) by 0.05 eV (3.9%), and more held layers by 0.03 eV (2.3%), where the percentages are of those energies' mean size. Large adsorbates in the wide cell also shift the top atoms sideways, by up to 0.5 Å, which those tests don't cover. ", "method": "Plane-wave PAW DFT. rev-vdW-DF2 made the structures and vibrations, from starts that learned potentials proposed, and r²SCAN+rVV10, optB88-vdW and RPBE are single points on those structures. optB88-vdW is close kin to rev-vdW-DF2, so their agreement shows little, and RPBE has no dispersion, so it binds large fragments too weakly. A star marks what is adsorbed. Each fragment is alone in its cell on a clean face, where a film that grows is crowded and rough. Energies are electronic, with no zero-point energy unless they say so. The slab is Ni60Si60, with its lowest 48 atoms held, in a cell of 1.73 nm² by 25 Å, with a dipole correction. Its k-mesh is 2×2 shifted for structures and 3×3 shifted for energies, which are extrapolated from a Gaussian smearing of 0.2 eV. Each energy had a search for lower electronic states. rev-vdW-DF2's also tested for a magnet, and the other methods have spin only where it found one. Free molecules and solids were relaxed in rev-vdW-DF2 too, in cells and meshes of their own, and each method has one cutoff for them and the slab. Atoms count as bonded within 1.22 times the sum of their covalent radii plus 0.1 Å, and hollows of different stacking aren't told apart. Wavenumbers are with the slab held still, so by the reduced mass the stretch of a bond to one of its atoms is too low, by up to about half where that atom is much the lighter.", "search": "The learned potential PET-MAD relaxed 112 starts, which were made by bringing the free molecule down onto the face, so a form that lies behind a barrier isn't among them. It then tried 96 changes to the lowest. Another learned potential relaxed 144 more starts. DFT relaxed 7 of the proposed structures. Its state came from none of those searches' starts, but from a second search or a saddle's descent.", "known_errors": ["Against 9 binding energies of H, O and small molecules on Ru, Rh and Ir, derived from measurements, the mean absolute error was 0.33 eV (29% of the mean size) in rev-vdW-DF2, 0.49 (43%) in r²SCAN+rVV10, 0.33 (29%) in optB88-vdW and 0.29 (25%) in RPBE. In rev-vdW-DF2, all of them were too strong. RPBE's error is mostly that of NH₃ and two alkanes, which it binds too weakly or not at all. In rev-vdW-DF2, 7 differences between them of over 0.2 eV (0.61 on average) were 25% off, and 100% had the right sign. So rev-vdW-DF2 missed our pass mark (0.2 eV and 25%, with differences under 50% off and 85% right in sign). Trends between faces are barely tested. No measured case had a halogen, a precursor or a large ligand, or was on Mo or a compound.", "In all 26 whole reactions that were checked against tabulated enthalpies (of metal halides, carbonyls and RuO₄), all four methods put the way from the gaseous precursor to the film too far uphill, by a mean 1.6 to 1.9 eV a molecule (47% to 57% of the mean size). Their spread doesn't show this error, and how it's shared among the steps is unknown.", "A random 75 early fragments were searched again, about three times as hard and from another seed. In rev-vdW-DF2 that found a state over 0.1 eV lower (3% of a mean formation energy) in 6 of them, by at most 0.8 eV. The larger ones among them had had about 50 to 65 starts on PET-MAD, where later ones have 112."], "adsorption_energy_eV": {"reaction": "Ni(iPr-amd)2(g) → Ni(iPr-amd)2*", "rev-vdW-DF2": -4.24, "r²SCAN+rVV10": -4.64, "optB88-vdW": -4.41, "signs": "agree"}, "formation_energy_eV": {"reaction": "Ni(solid) + 16 CH4(g) + 4 NH3(g) → Ni(iPr-amd)2* + 21 H2(g)", "rev-vdW-DF2": 10.75, "r²SCAN+rVV10": 12.2, "optB88-vdW": 10.26, "signs": "agree"}, "desorption": {"about": "Whole, by detailed balance with an ideal gas, assuming that every collision sticks with no barrier, on 15 sites a nm². It may react sooner. The adsorbate's atoms vibrate harmonically on a rigid slab, with imaginary modes and those under 50 cm⁻¹ raised to that, which understates the entropy of what is loosely bound.", "°C": [200, 300, 400], "rev-vdW-DF2_zero_point_change_on_adsorbing_eV": 0.01, "free_energy_of_adsorption_at_10_Pa_eV": {"rev-vdW-DF2": [-2.42, -2.04, -1.66], "r²SCAN+rVV10": [-2.82, -2.44, -2.06], "optB88-vdW": [-2.6, -2.22, -1.84]}, "log10_rate_constant_per_s": {"rev-vdW-DF2": [-22.2, -14.4, -8.9], "r²SCAN+rVV10": [-26.4, -17.9, -11.9], "optB88-vdW": [-24.0, -15.9, -10.2], "range": [4.2, 3.5, 3.0]}, "unbound_at_this_structure_or_too_weakly_bound_for_a_rate_in": ["RPBE"]}, "in_rev-vdW-DF2": {"bonded": "Ni to 1 Ni and 2 Si; N to 1 Si; N to 2 Si", "bonds_to_the_slab_Å": {"Ni1–Si(s)": [2.23, 2.28], "Ni1–Ni(s)": [2.6], "N18–Si(s)": [1.78], "N45–Si(s)": [1.95, 2.23]}, "own_bonds_Å": {"C2–C6": 1.51, "Ni1–N7": 2.04, "C6–N7": 1.3, "N7–C8": 1.5, "C8–C10": 1.54, "C8–C14": 1.53, "C6–N18": 1.41, "N18–C19": 1.49, "C19–C21": 1.54, "C19–C25": 1.52, "C29–C33": 1.52, "Ni1–N34": 2.04, "C33–N34": 1.31, "N34–C35": 1.5, "C35–C37": 1.52, "C35–C41": 1.52, "C33–N45": 1.44, "N45–C46": 1.51, "C46–C48": 1.52, "C46–C52": 1.53}, "bader_charge_e": -1.44, "bader_charges_e": {"Ni1": 0.09, "C2": 0.01, "C6": 0.97, "N7": -1.1, "C8": 0.31, "C10": 0.03, "C14": 0.01, "N18": -1.39, "C19": 0.33, "C21": 0.0, "C25": 0.02, "C29": 0.01, "C33": 0.89, "N34": -1.06, "C35": 0.32, "C37": 0.03, "C41": 0.01, "N45": -1.33, "C46": 0.28, "C48": 0.02, "C52": 0.01}, "work_function_eV": {"clean": 5.02, "with_it": 3.44}, "d_band_centre_of_the_bonded_atoms_when_clean_eV": -1.77, "largest_move_of_a_slab_atom_Å": 0.26, "wavenumbers_cm-1": "46 57 62 74 76 90 96 109 111 116 121 128 136 149 155 158 168 177 186 199 201 210 221 230 231 235 241 253 261 264 269 283 284 301 311 317 321 331 333 367 377 399 403 417 429 435 476 510 512 531 544 573 609 649 700 754 759 787 810 861 861 889 893 899 908 909 911 915 923 929 933 935 963 988 994 1005 1012 1086 1093 1097 1100 1112 1115 1117 1126 1136 1140 1146 1152 1186 1196 1250 1284 1286 1308 1309 1334 1337 1338 1340 1343 1344 1346 1348 1354 1358 1361 1364 1367 1403 1406 1415 1417 1419 1424 1425 1426 1429 1429 1432 1435 1437 1440 1444 1445 1451 1455 1460 1467 1501 1541 2691 2838 2909 2917 2919 2920 2925 2929 2935 2943 2948 2952 2960 2975 2985 2986 2987 2988 2994 2997 2999 3003 3007 3008 3009 3012 3017 3017 3018 3036 3039 3044 3062 3070", "poses_and_their_eV_above_it_on_the_structures_mesh": [["Ni to 1 Ni and 2 Si; N to 1 Si; N to 2 Si", 0.0], ["Ni to 2 Ni and 2 Si; N to 1 Si (×2); H to 1 Ni", 0.14], ["Ni to 1 Si; N to 1 Si (×2)", 0.63], ["Ni to 1 Ni and 1 Si; N to 1 Ni; N to 1 Si", 1.22], ["Ni to 2 Ni and 1 Si; N to 1 Si; N to 1 Ni and 1 Si", 1.25], ["N to 1 Si (×2)", 1.68], ["N to 1 Si (×2); C to 1 Si; N to 1 Ni", 1.75]], "structure_Å": "Ni1 0.00 0.00 1.54; C2 -0.56 -4.04 3.33; H3 -1.09 -4.09 4.30; H4 -0.93 -4.85 2.69; H5 0.51 -4.20 3.51; C6 -0.81 -2.73 2.62; N7 -0.04 -1.68 2.70; C8 1.09 -1.61 3.69; H9 1.28 -0.53 3.75; C10 0.74 -2.06 5.13; H11 -0.30 -1.82 5.39; H12 1.39 -1.51 5.82; H13 0.91 -3.12 5.30; C14 2.39 -2.25 3.23; H15 2.32 -3.34 3.09; H16 3.17 -2.06 3.98; H17 2.73 -1.82 2.27; N18 -1.97 -2.67 1.81; C19 -3.29 -2.80 2.49; H20 -4.01 -2.45 1.73; C21 -3.70 -4.22 2.90; H22 -4.78 -4.25 3.09; H23 -3.19 -4.56 3.81; H24 -3.49 -4.95 2.09; C25 -3.42 -1.84 3.67; H26 -2.73 -2.10 4.49; H27 -3.23 -0.81 3.36; H28 -4.45 -1.89 4.07; C29 0.44 4.12 3.04; H30 0.70 4.10 4.11; H31 -0.61 4.44 2.95; H32 1.05 4.88 2.55; C33 0.65 2.77 2.39; N34 -0.10 1.72 2.62; C35 -1.14 1.91 3.69; H36 -0.91 2.83 4.23; C37 -1.04 0.77 4.70; H38 -1.79 0.93 5.49; H39 -1.23 -0.19 4.22; H40 -0.05 0.75 5.17; C41 -2.55 2.05 3.13; H42 -3.25 2.25 3.95; H43 -2.88 1.14 2.61; H44 -2.62 2.88 2.41; N45 1.81 2.64 1.53; C46 3.10 2.63 2.33; H47 3.85 2.38 1.54; C48 3.14 1.50 3.34; H49 2.96 0.53 2.85; H50 4.14 1.46 3.80; H51 2.40 1.64 4.15; C52 3.51 3.97 2.93; H53 2.97 4.20 3.85; H54 3.38 4.80 2.22; H55 4.59 3.91 3.18; Si(s) -1.76 0.28 0.12; Si(s) 1.56 0.87 0.21; Ni(s) 1.44 -1.51 -0.01; Si(s) -1.84 -3.16 0.10; Si(s) 1.60 3.86 0.03"}, "run_times": ["a search for a fragment's poses with the learned potential PET-MAD (175 atoms): 3,067 s on 16 vCPUs (AMD EPYC).", "relaxations with a learned potential, and not DFT (175 atoms): 68 s on one shared H100.", "rev-vdW-DF2 relaxation of a slab, 8 runs (120 to 175 atoms): 128 to 8,798 s each on 16 vCPUs (AMD EPYC, AMD EPYC 9755, Intel Xeon).", "rev-vdW-DF2 single point on a slab, with a search for lower electronic states, 3 runs (120 to 175 atoms): 95 to 1,453 s each on 16 vCPUs (AMD EPYC 9755, Intel Xeon).", "r²SCAN+rVV10 single point on a slab, with a search for lower electronic states, 2 runs (120 to 175 atoms): 472 to 481 s each on 16 vCPUs (Intel Xeon, Intel Xeon 6975P-C).", "optB88-vdW single point on a slab, with a search for lower electronic states, 2 runs (120 to 175 atoms): 124 to 224 s each on 16 vCPUs (AMD EPYC, AMD EPYC 9755).", "RPBE single point on a slab, with a search for lower electronic states, 2 runs (120 to 175 atoms): 119 to 190 s each on 16 vCPUs (AMD EPYC 9755, Intel Xeon).", "rev-vdW-DF2 force constants of an adsorbate by finite differences in the DFT code, 10 runs (175 atoms): 2,174 to 3,106 s each on 16 vCPUs (AMD EPYC 9755, Intel Xeon Platinum 8488C)."]}